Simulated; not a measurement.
{"formula": "TmAcWO6", "space_group": "P312", "property": "point defect", "of": {"defect": "O vacancy"}, "method": {"name": "r²SCAN supercell at one k-point, searched from several starting structures in PBEsol, corrected for its size, and set against HSE06's band edges", "program": "VASP 6.6.1, with our DFT code for the band edges and the permittivity, and pydefect 0.10.1 for the correction", "known_error": "Seven anion vacancies' levels were 0.6 eV from measured ones on average; formation energies were 0.5 eV off for Schottky and Frenkel pairs, nearly all in halides, and a like calculation of neutral oxygen vacancies was 0.8 eV off."}, "notes": ["Charges from +2 to 0 were calculated, in a supercell of 54 atoms whose images lie 9.5 Å apart. There, at one mean-value k-point, away from Γ, VASP relaxed six defect structures with PBEsol, and then, with r²SCAN, the best at each charge that the defect held. A relaxation stops, often at its first step in the second functional, once it is predicted to gain under 4 meV more in the first or 8 meV in the second, and that gain is counted. One that runs out of steps may have up to 50 meV left. The size correction (after Kumagai and Oba) uses a static permittivity of 22 to 23 by axis.", "In such a compound of W, HSE06's gap may be too wide as well as too narrow, and the levels' depths err with it. The edges' error also passes into the formation energies of charged states, and of those with a shallow or localised carrier.", "The remaining notes are on the crystal's structure and ground state.", "Tm is calculated as trivalent, with its 4f electrons held in the core, so their moment and levels are left out. Its PAW file is pslibrary's, regenerated with an added f projector that was set by agreement with VASP.", "Tm's empty 4f level may really lie below the conduction band, and narrow the gap.", "The gap in r²SCAN is usually too narrow, unless a real 4f level lies inside it.", "With spin–orbit coupling a gap in r²SCAN is usually too narrow, so it needn't be nearer the real one than the gap without.", "The ground state's values with spin–orbit coupling are our DFT code's without it, plus the changes that VASP finds in r²SCAN, since our DFT code can't add it with our PAW files that hold 4f electrons in the core."], "caution": "Some of these results are doubtful; see the notes after them.", "structure": {"cell": {"a": 5.498, "c": 5.224}, "sites": [["Tm", "1a", 0, 0, 0], ["Ac", "1d", "1/3", "2/3", 0.5], ["W", "1e", "2/3", "1/3", 0], ["O", "6l", 0.3692, 0.0546, 0.7906]], "relaxed_in": "r²SCAN", "starting_structure": "a calculated one from the Alexandria database"}, "values": {"host_band_gap_eV": 4.68, "stable_charges": [2, 1, 0], "further_charges_may_be_stable": true, "transition_levels": [{"charges": "+2/+1", "above_valence_band_eV": 3.48, "below_conduction_band_eV": 1.2}, {"charges": "+1/0", "above_valence_band_eV": 3.78, "below_conduction_band_eV": 0.89}], "formation_energy_with_fermi_level_at_valence_band_top_eV": {"+2": -4.71, "+1": -1.23, "0": 2.55}, "formation_energy_with_fermi_level_in_mid_gap_eV": -0.04, "growth_for_these_energies": {"favours_the_defect": "most", "chemical_potentials_from_elements_at_0_K_eV": {"O": -3.49}, "in_equilibrium_with": ["the phases into which the crystal would decompose, in its place", "elemental W", "solid Ac₂WO₆ (structure by analogy)", "solid Ac₂W₂O₉ (structure by analogy)"]}, "opposite_growth": {"chemical_potentials_from_elements_at_0_K_eV": {"O": -1.1}, "in_equilibrium_with": ["the phases into which the crystal would decompose, in its place", "O₂ gas at 1000 K and 1 bar"], "adds_to_formation_energy_eV": 2.39}, "unpaired_electrons": {"+2": 0, "+1": 1, "0": 0}, "capture_of_a_carrier": {"charge_before": 1, "captures": "hole", "zero_phonon_line_eV": 3.48, "relaxation_energy_eV": 1.36, "mean_phonon_energy_meV": 54, "huang_rhys_factor": 25.2, "classical_barrier_to_nonradiative_capture_eV": 0.82, "emission_peak_if_radiative_eV": 2.12, "emission_width_at_300_K_eV": 0.72}}, "ground_state": {"method": "r²SCAN", "program": "our DFT code", "energy_above_hull_meV_per_atom": 65, "magnetic_order_without_4f_moments": "none"}, "notes_on_the_results": {"notes": ["Aligned by the mean electrostatic potential, HSE06's valence-band top lies 0.70 eV below r²SCAN's, and its conduction-band bottom 0.42 eV above r²SCAN's, whose gap is 3.56 eV with the supercell's settings. These values leave out spin–orbit coupling, which narrows the ground state's gap by 0.13 eV. The 4f electrons of Tm are held in the core, so any band edge, level or trapping that they would bring is left out. Unless it is said below, a deep level stays put while those edges move, so its depth changes by that edge's shift.", "At a charge of +2, its nearest W (at first 1.93 Å away) moves about 0.4 Å outwards, and its nearest Tm (at first 2.19 Å away) moves about 0.25 Å outwards. At a charge of +1, with one unpaired electron and 52% of the atoms' spin on one W, its nearest W (at first 1.93 Å away) moves about 0.2 Å outwards, and its nearest Tm (at first 2.19 Å away) moves about 0.05 Å outwards. At a charge of 0, its nearest W (at first 1.93 Å away) moves about 0.1 Å outwards, and its nearest Tm (at first 2.19 Å away) moves about 0.05 Å inwards.", "These energies put the crystal 65 meV per atom above its competing phases of other formulas, so it is taken as level with them, which narrows the chemical potentials' range or fixes them.", "At a charge of +1 the defect can capture a hole from the valence-band top, which frees 3.48 eV. The atoms then move, by 5.2 amu^½ Å in mass-weighted distance, and give 1.36 eV to phonons, so the emission peaks at 2.12 eV. Of that relaxation, 0.40 eV is the correction for the cell's size, mostly for the ions' polarisation beyond it. The motion and its forces are only those within the cell. By the forces that set off that motion, the phonons' mean energy is 54 meV, and so the Huang–Rhys factor is 25. That makes the band 0.64 eV wide at half its height in the cold, and 0.72 eV at 300 K. The two states' parabolas cross 0.82 eV up, which is the classical barrier to capture without light. Any error in HSE06's gap passes into these energies. Stiff modes rule the phonons' mean energy, so the Huang–Rhys factor is a lower bound. The hole is taken from its band's edge, though by this method it first traps itself in this crystal, by 0.78 eV, which would lower the zero-phonon line by as much. In our tests in GaN, this method's emission peaks were 0.15 to 0.9 eV too low.", "No run was made at a negative charge, since the search stops where PBEsol shows no level of the defect's own for more electrons, so such a state isn't ruled out.", "O₂ is taken as no richer than at 1000 K and 1 bar, and all else is at 0 K. With the Fermi level less than 2.36 eV above the valence-band top its energy is below zero, so it would form until it had pushed the Fermi level back. No growth is in equilibrium with so unstable a crystal. Its own atoms' chemical potentials are on average 0.07 eV higher than those that are used, and one element's may be many times that, which would shift the formation energies, but not the levels.", "The remaining notes are on the crystal's structure and ground state.", "The ground state's band edges weren't searched for again with spin–orbit coupling, so its gap with that may be too wide."]}, "run_times": {"this_property": ["Our DFT code, r²SCAN single point (9 atoms, 81 k-points): 8 s on 4 vCPUs (Intel Xeon).", "Our DFT code, HSE06 single point with band energies (9 atoms, 4×4×4 k-mesh, bands at 1 k-point): 1.9 min on 16 vCPUs (Intel Xeon).", "Our DFT code, r²SCAN single point with band energies (9 atoms, 150 k-points, bands at 4 k-points): 15 s on 4 vCPUs (Intel Xeon).", "Our DFT code, r²SCAN DFPT Γ-point phonons, permittivity and Born charges with their ground state (9 atoms, 81 k-points, 160-point k-mesh for the field's response in a reduced basis, 432-point k-mesh for the sum of the electric susceptibility): 3.6 min on 16 vCPUs (Intel Xeon).", "pydefect, finite-size charge corrections, 8 runs: 2 to 3 s each on 4 vCPUs, summing to 17 s.", "Its runs, timed or not, include those on the perfect crystal, and any on an element, but not those behind its hull of competing phases."]}}